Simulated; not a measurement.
{"formula": "IrSn2", "space_group": "Fm-3m", "property": "relaxed structure and ground state", "method": {"name": "MS2", "program": "VASP 6.6.1", "in_general": "The crystal is relaxed with density functional theory in VASP, a plane-wave PAW code, using MS2, a meta-GGA functional, with spin. DFT starts from a learned potential's guess (PET-MAD or PET-OMat) where that lies near the starting structure, and from the starting structure too where the guess goes far. A few collinear magnetic orders are tried wherever a moment survives, and the relaxation keeps the starting symmetry unless such an order lowers it. All this is at 0 K, for perfectly ordered crystals, without zero-point energy, spin–orbit coupling, a Hubbard U or long-range dispersion forces. VASP gives the energies, forces and stresses, and our own optimiser moves the atoms and the cell, with the stress corrected for the finite cutoff. In our tests, runs on one structure settled in states up to 0.17 eV per atom apart, and volumes were up to 8% too small."}, "structure": {"cell": {"a": 6.33}, "sites": [["Ir", "4a", 0, 0, 0], ["Sn", "8c", 0.25, 0.25, 0.25]], "relaxed_in": "MS2", "starting_structure": "a measured one from the Crystallography Open Database", "before_relaxation": {"space_group": "Fm-3m", "cell": {"a": 6.338}, "sites": [["Ir", "4a", 0, 0, 0], ["Sn", "8c", 0.25, 0.25, 0.25]]}}, "values": {"volume_Å3_per_atom": 21.14, "density_g_per_cm3": 11.25, "formation_energy_eV_per_atom": -0.32, "band_gap_eV": 0.0, "magnetic_order": "none"}, "measured": ["Measured at an unlisted temperature: a = 6.338 Å (Wyckoff, Crystal Structures, volume 1, 1963; COD 9009019). The relaxed volume is 0.4% smaller."], "notes_on_the_results": {"notes": ["Relaxed IrSn₂: space group Fm-3m, 3 atoms in the primitive cell, 21.14 Å³ per atom, 11.25 g/cm³", "Neighbours: Ir has 8 Sn at 2.74 Å [cube]. Sn has 4 Ir at 2.74 Å and 6 Sn at 3.17 Å.", "Formation energy: −0.320 eV per atom, from fcc Ir (space group Fm-3m) and white Sn (space group I4_1/amd; MS2 puts this form 43 meV per atom lower than grey Sn).", "Magnetism: no moments. No lower state came from starting with parallel spins.", "Band gap (MS2): none, so it is a metal. The density of states at the Fermi level, averaged over about 0.1 eV, is 0.44 per eV per atom."]}, "run_times": {"this_calculation": ["VASP, MS2 single point, 3 runs (3 atoms, light settings): from 26 s (7×7×7 k-mesh) to 62 s (7×7×7 k-mesh, spin-polarised) on 4 vCPUs, summing to 2.4 min.", "The learned potential PET-OMat, finite-difference Hessian to precondition DFT's relaxation, 2 runs (3 atoms): 7 to 13 s each on 4 vCPUs.", "VASP, MS2 relaxation, 2 runs (3 atoms, 3 steps): 1.9 min (7×7×7 k-mesh) and 4.2 min (12×12×12 k-mesh) on 4 vCPUs (AMD EPYC).", "VASP, MS2 single point with band energies (3 atoms, 9×9×9 k-mesh, bands at 72 k-points): 1.9 min on 4 vCPUs (AMD EPYC).", "Together these used 43 vCPU-minutes."]}}